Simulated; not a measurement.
{"formula": "SrCoNpO5", "space_group": "C2/c", "property": "Bader charges", "method": {"name": "r²SCAN+U (U = 2.3 eV on Co and 1 eV on Np), with Bader's analysis of the density", "program": "our DFT code", "known_error": "In our tests on over 100 crystals, our DFT code's and VASP's mean charges of an element differed by 0.01 e in the median, and by about 0.3 e at most, in perchlorates, where our DFT code's match a calculation with all the electrons."}, "notes": ["Sites are numbered by element in the order of the structure's list, and are given only where an element's atoms differ by 0.05 e or more.", "A Bader charge is not an oxidation state: in a salt it's usually smaller, and in an alloy it also counts how the atoms share the space.", "Our own script averages the atoms' charges, and gives any maximum of the density on a bond between two like atoms of a non-metal or metalloid to those atoms.", "The values leave out spin–orbit coupling.", "The remaining notes are on the crystal's structure and ground state.", "The ground state's moments on neptunium are the spins alone, without the orbital moments that spin–orbit coupling brings. The real moments on neptunium, and their order, may be quite different, or they may vanish.", "In our tests on oxides, the gap in r²SCAN with a U missed measured ones by 0.5 eV on average, and was about as often too wide as too narrow.", "With spin–orbit coupling a gap in r²SCAN+U is usually too narrow, so it needn't be nearer the real one than the gap without.", "r²SCAN+U can choose the wrong magnetic order, or give one to a crystal that really has none."], "caution": "The crystal's structure or ground state is in some doubt; see the notes after the results.", "structure": {"cell": {"a": 7.027, "b": 9.615, "c": 7.93, "beta": 114.38}, "sites": [["Sr", "4e", 0, 0.3304, 0.25], ["Co", "4e", 0, 0.6874, 0.25], ["Np", "4a", 0, 0, 0], ["O", "4e", 0, 0.0749, 0.25], ["O", "8f", 0.0975, 0.1991, 0.5981], ["O", "8f", 0.1967, 0.449, 0.9131]], "relaxed_in": "r²SCAN+U (U = 2.3 eV on Co and 1 eV on Np)", "starting_structure": "a calculated one from the Alexandria database"}, "values": {"mean_charges_e": {"Sr": 1.67, "Co": 1.38, "Np": 2.83, "O": -1.18}, "charges_of_unlike_sites_e": {"O1": -1.15, "O2": -1.21, "O3": -1.16}, "mean_basin_volumes_Å3": {"Sr": 18.0, "Co": 11.8, "Np": 14.0, "O": 15.6}}, "ground_state": {"method": "r²SCAN+U", "program": "our DFT code", "energy_above_hull_meV_per_atom": 71, "magnetic_order": "ferromagnetic"}, "notes_on_the_results": {"notes": ["The remaining notes are on the crystal's structure and ground state.", "The gap depends on the magnetic order: on the k-points of the final runs in r²SCAN+U, an order with opposed spins at +1.1 meV per Co or Np atom has a gap about 0.4 eV wider than the given order's."]}, "run_times": {"this_property": ["Our DFT code, r²SCAN+U single point with Bader charges (16 atoms, 192 k-points, spin-polarised): 58 s on 16 vCPUs (Intel Xeon)."]}}